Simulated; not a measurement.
{"formula": "K3Ta3O6(BO3)2", "space_group": "P-62m", "property": "surface energy and band edges", "of": {"face": "(1 0 -1 1)", "terminations": ["KO2 (out of KO3), with OB at 0.61 Å beneath it as cut", "O (out of KO3), with OB at 0.60 Å beneath it as cut"]}, "method": {"name": "r²SCAN on a slab", "program": "dft"}, "notes": ["The cut shares one plane's atoms unevenly between the two sides, and a face that ends in a whole plane can have very different values.", "The cut breaks 22.5 K–O (2.78 to 3.14 Å) and 6.6 Ta–O (1.96 to 2.03 Å) bonds per nm², for the two new faces together.", "The slab's two sides differ, so its energy and stress are their means, and any pair of numbers is in the order of the terminations.", "The slab is bare and stoichiometric. A learned potential (PET-OMat) chose its cut.", "The values leave out spin–orbit coupling.", "The remaining notes are on the crystal's structure and ground state.", "In a wide-gap oxide of Ti, V, Nb, Ta, Mo or W, the gap in r²SCAN is typically 0 to 15% below the measured edge of absorption, by our tests."], "caution": "Some of these results are doubtful; see the notes after them.", "structure": {"cell": {"a": 8.804, "c": 3.904}, "sites": [["K", "3f", 0.4045, 0, 0], ["Ta", "3g", 0.7537, 0, 0.5], ["B", "2d", "1/3", "2/3", 0.5], ["O", "3f", 0.7367, 0, 0], ["O", "3g", 0.1802, 0, 0.5], ["O", "6k", 0.1879, 0.6846, 0.5]], "relaxed_in": "r²SCAN", "starting_structure": "a measured one from the Crystallography Open Database", "slab": {"atoms": 100, "thickness_A": 17.4, "surface_cell": {"a": 8.8, "b": 9.63, "gamma": 62.8}}}, "values": {"mean_surface_energy_J_per_m2": null, "ionisation_energy_eV": null, "electron_affinity_eV": null}, "ground_state": {"method": "r²SCAN", "program": "dft", "energy_above_hull_meV_per_atom": 0, "magnetic_order": "none"}, "notes_on_the_results": {"notes": ["As cut, the slab has an electric field inside, from a polar cut or from charge that passes between its sides, and it wasn't relaxed. Another termination of this face needn't have one. Such a field tilts a slab's levels, and makes its energy depend on its thickness. So its figures are unreliable, and none is given as a value."], "on_the_method": {"known_error": "None applies, since it gives no value."}}, "run_times": {"this_property": ["The learned potential PET-OMat, first guess at the structure, which DFT may not use (20 atoms): 8 s on 4 vCPUs (Intel Xeon).", "The learned potential PET-OMat, screening and relaxations of candidate slabs, 4 runs (at most 128 atoms): from 2.6 min (1 face) to 11 min (9 faces) on 16 vCPUs, summing to 28 min.", "r²SCAN single point, 16 runs: from 16 s (20 atoms, 833 k-points) to 5.0 min (100 atoms, 42 k-points, cell with vacuum) on 16 vCPUs, summing to 27 min.", "r²SCAN single point, 2 runs: 16 s (20 atoms, 72 k-points) and 31 s (40 atoms, 8 k-points, cell with vacuum) on 4 vCPUs (Intel Xeon).", "r²SCAN single point, 3 runs (20 atoms): from 8 s to 60 s (both of those: 63 k-points) on 4 vCPUs, summing to 88 s.", "r²SCAN relaxation in a fixed cell, 5 runs (cell with vacuum): from 29 s (40 atoms, 10 k-points, 8 steps) to 2.8 min (100 atoms, 30 k-points, 9 steps) on 16 vCPUs (AMD EPYC), summing to 5.5 min.", "r²SCAN single point with band energies (60 atoms, 18 k-points, bands at 26 k-points, cell with vacuum): 60 s on 16 vCPUs (Intel Xeon).", "r²SCAN single point with band energies, 2 runs (20 atoms, bands at 1 k-point): 13 s (45 k-points) and 16 s (54 k-points) on 4 vCPUs (Intel Xeon).", "HSE06 single point with band energies (20 atoms, 45 k-points, bands at 1 k-point): 24 s on 16 vCPUs (AMD EPYC).", "HSE06 single point, 2 runs (cell with vacuum): 80 s (40 atoms, 8 k-points) and 4.5 min (60 atoms, 12 k-points) on 16 vCPUs (AMD EPYC).", "Together these used 18 vCPU-hours.", "These runs were for 5 cuts of its faces together."]}}